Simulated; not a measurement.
{"capacitor": "A film of tetragonal (P4mm) BaTiO₃ (001), 17 cation planes thick, ending in BaO, at the polar bulk's lattice, between RuO₂-ended SrRuO₃(001) electrodes, with La in place of all the outermost cations at the top face", "model": "It's a periodic stack at 0 K, which starts as one domain with abrupt, coherent interfaces, though the search may move their outermost anions. One slab of the electrode joins the film's top to the next image's bottom, which shorts the capacitor. The cell's area is 15.7 Å², each plane has 1 of the film's cations, and the electrodes are strained onto it. All but three planes at each face of the film move sideways as one, so in its middle the octahedra can't tilt, nor the film polarise in its plane. Each electrode is centred on the fourfold axis of a simple perovskite's cell, and the stack is held to whatever symmetry it has.", "method": "Plane-wave PAW DFT in VASP 6.6.1 at 520 eV, with 6 irreducible k-points, Gaussian smearing of 0.15 eV and no spin. For each face the learned potential PET-MAD proposed structures, from the registries that keep a simple perovskite's fourfold axis, at one orientation of the electrode. The whole stack's atoms and its third cell vector were then relaxed in r²SCAN+rVV10, with PET-MAD proposing the steps. Every other method is a single point on that structure. A barrier is the distance from the Fermi level to the film's band edge, extrapolated to its outermost cations along the straight line of the electrostatic potential at its middle's atoms, whose slope is the field. In a polar (001) fluorite that line is fitted with a tail from each face, which falls to 31% a plane, so its field is the one that the middle would have without the faces' distortions. r²SCAN+rVV10's edges are those of a crystal that repeats the film's middle, on a Γ-centred mesh and without spin–orbit coupling. Each other method's edges are those, moved by its difference from r²SCAN+rVV10 in the bulk. r²SCAN+rVV10, PBEsol, LDA and RPBE, whose gaps are too small, are each self-consistent in the whole stack, as is TASK, whose gap is wider. The values with HSE06's edges keep r²SCAN+rVV10's potential and Fermi level in the stack. The polarisation is the Berry phase of the crystal that repeats the middle, and the displacement field adds the electrons' response to the film's field, by PBEsol's optical permittivity. A layer's offset is null where it lacks a fifth or more of the bulk's anions. A contact is a pair within 1.2 times the sum of its covalent radii, and isn't a bond where anions lie between two metals.", "known_errors": "These ideal interfaces miss our marks against measured ones, which are rough, oxidised and full of defects. Our 52 barriers with HSE06's edges are a mean of 0.6 eV (28%) off, counting three that we couldn't calculate as wholly wrong, and their changes between electrodes 0.47 eV (94%), with 71% of signs right. In GaN the Fermi level always came out too near the valence band, by up to 1.2 eV. In our own tests, HSE06 in the whole stack differed from its edges alone by a mean of 0.15 eV, and by up to 0.7 (25%). An electrode twice as thick moved two stacks' barriers by up to 0.07 eV (3%), and Quantum ESPRESSO matched VASP's PBEsol barriers to a mean of 0.01 eV (under 1%). The barriers' changes on switching also miss our mark. Eight are a mean of 0.7 eV (130%) from measured ones, which is worse than guessing no change. SrRuO₃'s screening length on BaTiO₃ is 2.1 and 3.4 times two measured ones. An electrode twice as thick moved two stacks' changes by 0.05 eV (14 and 10%). These energies have no measured values to be checked against. Faces of nearly the same energy can have very different barriers, and the search can miss a lower one. Between HfO₂, Hf₀.₅Zr₀.₅O₂ and ZrO₂ on one electrode, beyond the usual shift between those films, 30% of the barriers differed by over 0.25 eV (14% of their mean), and the worst by 2.5 eV, which can reverse the change on switching. So such a difference may come from the face that was found, and not from the film or electrode.", "numerical_checks": {"polarised_upwards": "The relaxation took 9 DFT points, and left a largest force of 0.018 eV/Å. A single point with spin ended with moments of up to 1.37 µB, on Ru, and an energy 0.962 eV a cell lower. A finer k-mesh moves PBEsol's barriers by up to 0.039 eV (2.1% of its gap), and the voltage across the film from 0.239 to 0.223 V (by 7%). Spin moves r²SCAN+rVV10's barriers by up to 0.226 eV (10.2% of its gap), and the voltage across the film from 0.235 to 0.053 V (by 77%).", "polarised_downwards": "The relaxation took 6 DFT points, and left a largest force of 0.036 eV/Å. A single point with spin ended with moments of up to 1.38 µB, on Ru, and an energy 0.956 eV a cell lower. A finer k-mesh moves PBEsol's barriers by up to 0.033 eV (1.8% of its gap), and the voltage across the film from 0.231 to 0.220 V (by 5%). Spin moves r²SCAN+rVV10's barriers by up to 0.223 eV (10.0% of its gap), and the voltage across the film from 0.226 to 0.034 V (by 85%)."}, "doubts": ["In the capacitor that it's compared with, spin moves r²SCAN+rVV10's barriers by up to 0.126 eV (5.6% of its gap), and the voltage across the film from -0.761 to -0.707 V (by 7%).", "Some of these results are doubtful; see the notes after them."], "the_film's_bulk": {"lattice": "stress-free", "atoms_in_its_cell": 5, "that_cell's_r²SCAN+rVV10_edges_A": [3.965, 3.965, 4.061], "angles_deg": [90.0, 90.0, 90.0], "gaps_eV": {"r²SCAN+rVV10": 2.23, "PBEsol": 1.83, "LDA": 1.78, "RPBE": 1.91, "TASK": 2.62, "HSE06": 3.33}, "the_polar_phase's_r²SCAN+rVV10_polarisation_across_the_film_uC_per_cm2": 34.4, "its_PBEsol_optical_permittivity": 5.65}, "the_electrodes": {"crystal": "cubic perovskite SrRuO₃", "face": "RuO₂-ended SrRuO₃(001)", "r²SCAN+rVV10_bulk_a_b_c_A": [3.919, 3.919, 3.919], "principal_strains_to_fit_the_film_percent": [1.2, 1.2], "atomic_planes": 7, "atoms_in_its_first_plane": {"Ru": 1, "O": 2}}, "what_the_change_does": {"about": "These are against the same capacitor with no change. The changed face was searched afresh, so they include any change in its reconstruction or registry, which can outweigh a small change's own effect.", "without_the_change": "It stays polar, with 62% of the bulk's polarisation across its middle.", "polarised_upwards": {"outcome": "Its polarisation reversed.", "shift_of_the_top's_electron_barrier_eV": {"r²SCAN+rVV10": 0.06, "PBEsol": 0.09, "LDA": 0.11, "RPBE": 0.11, "TASK": 0.07, "the_methods_agree_in_sign": "yes"}}, "polarised_downwards": {"outcome": "It stays polar, with 92% of the bulk's polarisation across its middle.", "shift_of_the_top's_electron_barrier_eV": {"r²SCAN+rVV10": -0.7, "PBEsol": -0.58, "LDA": -0.57, "RPBE": -0.59, "TASK": -0.76, "the_methods_agree_in_sign": "yes"}}}, "polarised_upwards": {"outcome": "Its polarisation reversed.", "between_the_outermost_cation_planes_A": 32.4, "barriers_at_the_bottom_and_top_eV": {"HSE06's edges on r²SCAN+rVV10's line-up": {"for_electrons": [0.53, 0.76], "for_holes": [2.8, 2.57]}, "r²SCAN+rVV10": {"for_electrons": [0.14, 0.37], "for_holes": [2.09, 1.85]}, "PBEsol": {"for_electrons": [-0.05, 0.19], "for_holes": [1.87, 1.63]}, "LDA": {"for_electrons": [-0.08, 0.16], "for_holes": [1.85, 1.61]}, "RPBE": {"for_electrons": [-0.01, 0.26], "for_holes": [1.91, 1.65]}, "TASK": {"for_electrons": [0.24, 0.51], "for_holes": [2.38, 2.11]}, "PBEsol_on_a_finer_k-mesh": {"for_electrons": [-0.01, 0.21], "for_holes": [1.83, 1.61]}, "r²SCAN+rVV10_with_spin": {"for_electrons": [0.09, 0.14], "for_holes": [2.13, 2.08]}}, "upward_field_in_the_film_MV_per_cm": {"r²SCAN+rVV10": 0.7, "PBEsol": 0.7, "LDA": 0.7, "RPBE": 0.8, "TASK": 0.8}, "r²SCAN+rVV10_in_the_middle": {"upward_polarisation_of_its_structure_at_no_field_uC_per_cm2": -31.9, "upward_displacement_field_uC_per_cm2": -31.5, "strain_across_the_film_percent": -0.2}, "r²SCAN+rVV10_cation_planes_from_the_bottom": {"height_A": [0.0, 1.99, 4.06, 6.02, 8.11, 10.07, 12.16, 14.12, 16.21, 18.17, 20.27, 22.23, 24.32, 26.29, 28.35, 30.37, 32.4], "cations'_offset_above_their_layer's_anions_A": [-0.14, -0.12, -0.11, -0.13, -0.11, -0.13, -0.11, -0.13, -0.11, -0.13, -0.11, -0.13, -0.12, -0.12, -0.13, -0.14, 0.09], "that_offset_in_the_bulk_A": [0.13, 0.14, 0.13, 0.14, 0.13, 0.14, 0.13, 0.14, 0.13, 0.14, 0.13, 0.14, 0.13, 0.14, 0.13, 0.14, 0.13], "states_at_the_Fermi_level_per_eV_and_cation": [0.026, 0.058, 0.00083, 0.0039, 2.3e-05, 0.00032, 1.7e-06, 2.1e-05, 2.2e-07, 7.4e-06, 2.5e-06, 0.00019, 3.9e-05, 0.0028, 0.00091, 0.053, 0.076], "cations'_mean_Bader_charge_e": [1.56, 2.28, 1.56, 2.29, 1.56, 2.29, 1.56, 2.29, 1.56, 2.29, 1.56, 2.29, 1.56, 2.29, 1.56, 2.3, 2.16]}, "r²SCAN+rVV10_interfaces": {"bottom": {"outermost_cations_to_the_electrode's_first_plane_A": 1.95, "that_plane's_buckling_A": 0.02, "outermost_non-metals'_heights_beyond_those_cations_A": {"O": [-0.14]}, "contacts_from_the_film_to_the_electrode": [{"pair": "O–Ru", "per_nm2": 6.4, "shortest_and_mean_A": [2.07, 2.07]}, {"pair": "Ba–O", "per_nm2": 25.4, "shortest_and_mean_A": [2.78, 2.78]}, {"pair": "Ba–Ru", "per_nm2": 25.4, "shortest_and_mean_A": [3.41, 3.41]}, {"pair": "Ba–Sr", "per_nm2": 6.4, "shortest_and_mean_A": [3.9, 3.9]}], "Bader_charge_of_the_electrode's_nearer_half_e_per_nm2": -2.28, "outermost_non-metals'_mean_Bader_charges_e": {"O": -1.19}, "search": "Of 2 structures relaxed on PET-MAD, no other was distinct and low enough to try in DFT."}, "top": {"outermost_cations_to_the_electrode's_first_plane_A": 1.77, "that_plane's_buckling_A": 0.2, "outermost_non-metals'_heights_beyond_those_cations_A": {"O": [-0.09]}, "contacts_from_the_film_to_the_electrode": [{"pair": "O–Ru", "per_nm2": 6.4, "shortest_and_mean_A": [2.0, 2.0]}, {"pair": "La–O", "per_nm2": 25.4, "shortest_and_mean_A": [2.61, 2.61]}, {"pair": "La–Ru", "per_nm2": 25.4, "shortest_and_mean_A": [3.39, 3.39]}, {"pair": "La–Sr", "per_nm2": 6.4, "shortest_and_mean_A": [3.97, 3.97]}], "Bader_charge_of_the_electrode's_nearer_half_e_per_nm2": -3.67, "outermost_non-metals'_mean_Bader_charges_e": {"O": -1.21}, "search": "Of 2 structures relaxed on PET-MAD, no other was distinct and low enough to try in DFT."}}, "r²SCAN+rVV10_structure": {"formula": "Ba8O36Ti8La1Ru4Sr3", "cell_A": [[3.965, 0.0, 0.0], [0.0, 3.965, 0.0], [0.0, 0.0, 47.872]], "atoms_x_y_z_A": "O 0.00 1.98 -5.84; O 1.98 0.00 -5.84; Ru 1.98 1.98 -5.83; Sr 0.00 0.00 -3.90; O 1.98 1.98 -3.89; O 0.00 1.98 -1.95; O 1.98 0.00 -1.95; Ru 1.98 1.98 -1.93; Ba 0.00 0.00 0.00; O 1.98 1.98 0.14; Ti 1.98 1.98 1.99; O 1.98 0.00 2.11; O 0.00 1.98 2.11; Ba 0.00 0.00 4.06; O 1.98 1.98 4.17; Ti 1.98 1.98 6.02; O 1.98 0.00 6.15; O 0.00 1.98 6.15; Ba 0.00 0.00 8.11; O 1.98 1.98 8.23; Ti 1.98 1.98 10.07; O 1.98 0.00 10.20; O 0.00 1.98 10.20; Ba 0.00 0.00 12.16; O 1.98 1.98 12.28; Ti 1.98 1.98 14.12; O 1.98 0.00 14.25; O 0.00 1.98 14.25; Ba 0.00 0.00 16.21; O 1.98 1.98 16.33; Ti 1.98 1.98 18.17; O 1.98 0.00 18.30; O 0.00 1.98 18.30; Ba 0.00 0.00 20.27; O 1.98 1.98 20.38; Ti 1.98 1.98 22.23; O 1.98 0.00 22.36; O 0.00 1.98 22.36; Ba 0.00 0.00 24.32; O 1.98 1.98 24.44; Ti 1.98 1.98 26.29; O 1.98 0.00 26.41; O 0.00 1.98 26.41; Ba 0.00 0.00 28.35; O 1.98 1.98 28.48; Ti 1.98 1.98 30.37; O 1.98 0.00 30.51; O 0.00 1.98 30.51; O 1.98 1.98 32.31; La 0.00 0.00 32.40; O 0.00 1.98 34.10; O 1.98 0.00 34.10; Ru 1.98 1.98 34.31; O 1.98 1.98 36.26; Sr 0.00 0.00 36.37; O 0.00 1.98 38.17; O 1.98 0.00 38.17; Ru 1.98 1.98 38.19; O 1.98 1.98 40.11; Sr 0.00 0.00 40.14"}}, "polarised_downwards": {"outcome": "It stays polar, with 92% of the bulk's polarisation across its middle.", "between_the_outermost_cation_planes_A": 32.38, "barriers_at_the_bottom_and_top_eV": {"HSE06's edges on r²SCAN+rVV10's line-up": {"for_electrons": [0.54, 0.77], "for_holes": [2.79, 2.56]}, "r²SCAN+rVV10": {"for_electrons": [0.15, 0.38], "for_holes": [2.07, 1.85]}, "PBEsol": {"for_electrons": [-0.03, 0.2], "for_holes": [1.86, 1.63]}, "LDA": {"for_electrons": [-0.07, 0.17], "for_holes": [1.84, 1.61]}, "RPBE": {"for_electrons": [0.01, 0.27], "for_holes": [1.9, 1.64]}, "TASK": {"for_electrons": [0.26, 0.52], "for_holes": [2.36, 2.1]}, "PBEsol_on_a_finer_k-mesh": {"for_electrons": [0.0, 0.22], "for_holes": [1.82, 1.6]}, "r²SCAN+rVV10_with_spin": {"for_electrons": [0.12, 0.15], "for_holes": [2.1, 2.07]}}, "upward_field_in_the_film_MV_per_cm": {"r²SCAN+rVV10": 0.7, "PBEsol": 0.7, "LDA": 0.7, "RPBE": 0.8, "TASK": 0.8}, "r²SCAN+rVV10_in_the_middle": {"upward_polarisation_of_its_structure_at_no_field_uC_per_cm2": -31.7, "upward_displacement_field_uC_per_cm2": -31.3, "strain_across_the_film_percent": -0.3}, "r²SCAN+rVV10_cation_planes_from_the_bottom": {"height_A": [0.0, 1.99, 4.06, 6.03, 8.12, 10.08, 12.17, 14.13, 16.22, 18.18, 20.27, 22.23, 24.31, 26.28, 28.34, 30.35, 32.38], "cations'_offset_above_their_layer's_anions_A": [-0.14, -0.12, -0.11, -0.13, -0.11, -0.13, -0.11, -0.13, -0.11, -0.13, -0.11, -0.13, -0.12, -0.12, -0.13, -0.14, 0.09], "that_offset_in_the_bulk_A": [-0.13, -0.14, -0.13, -0.14, -0.13, -0.14, -0.13, -0.14, -0.13, -0.14, -0.13, -0.14, -0.13, -0.14, -0.13, -0.14, -0.13], "states_at_the_Fermi_level_per_eV_and_cation": [0.026, 0.056, 0.00081, 0.0037, 2.2e-05, 0.00029, 1.5e-06, 1.8e-05, 2.2e-07, 8.1e-06, 2.7e-06, 0.0002, 4.1e-05, 0.003, 0.00094, 0.056, 0.075], "cations'_mean_Bader_charge_e": [1.56, 2.28, 1.56, 2.29, 1.56, 2.29, 1.56, 2.29, 1.56, 2.29, 1.56, 2.29, 1.56, 2.29, 1.56, 2.3, 2.16]}, "r²SCAN+rVV10_interfaces": {"bottom": {"outermost_cations_to_the_electrode's_first_plane_A": 1.95, "that_plane's_buckling_A": 0.01, "outermost_non-metals'_heights_beyond_those_cations_A": {"O": [-0.14]}, "contacts_from_the_film_to_the_electrode": [{"pair": "O–Ru", "per_nm2": 6.4, "shortest_and_mean_A": [2.08, 2.08]}, {"pair": "Ba–O", "per_nm2": 25.4, "shortest_and_mean_A": [2.78, 2.78]}, {"pair": "Ba–Ru", "per_nm2": 25.4, "shortest_and_mean_A": [3.41, 3.41]}, {"pair": "Ba–Sr", "per_nm2": 6.4, "shortest_and_mean_A": [3.91, 3.91]}], "Bader_charge_of_the_electrode's_nearer_half_e_per_nm2": -2.26, "outermost_non-metals'_mean_Bader_charges_e": {"O": -1.19}, "search": "Of 2 structures relaxed on PET-MAD, no other was distinct and low enough to try in DFT."}, "top": {"outermost_cations_to_the_electrode's_first_plane_A": 1.77, "that_plane's_buckling_A": 0.2, "outermost_non-metals'_heights_beyond_those_cations_A": {"O": [-0.09]}, "contacts_from_the_film_to_the_electrode": [{"pair": "O–Ru", "per_nm2": 6.4, "shortest_and_mean_A": [2.0, 2.0]}, {"pair": "La–O", "per_nm2": 25.4, "shortest_and_mean_A": [2.61, 2.61]}, {"pair": "La–Ru", "per_nm2": 25.4, "shortest_and_mean_A": [3.39, 3.39]}, {"pair": "La–Sr", "per_nm2": 6.4, "shortest_and_mean_A": [3.96, 3.96]}], "Bader_charge_of_the_electrode's_nearer_half_e_per_nm2": -3.67, "outermost_non-metals'_mean_Bader_charges_e": {"O": -1.21}, "search": "Of 2 structures relaxed on PET-MAD, no other was distinct and low enough to try in DFT."}}, "r²SCAN+rVV10_structure": {"formula": "La1O36Ti8Ba8Ru4Sr3", "cell_A": [[3.965, 0.0, 0.0], [0.0, 3.965, 0.0], [0.0, 0.0, 47.855]], "atoms_x_y_z_A": "O 1.98 1.98 -7.77; Sr 0.00 0.00 -7.74; O 0.00 1.98 -5.85; O 1.98 0.00 -5.85; Ru 1.98 1.98 -5.84; Sr 0.00 0.00 -3.91; O 1.98 1.98 -3.90; O 0.00 1.98 -1.95; O 1.98 0.00 -1.95; Ru 1.98 1.98 -1.94; Ba 0.00 0.00 0.00; O 1.98 1.98 0.14; Ti 1.98 1.98 1.99; O 1.98 0.00 2.11; O 0.00 1.98 2.11; Ba 0.00 0.00 4.06; O 1.98 1.98 4.18; Ti 1.98 1.98 6.03; O 1.98 0.00 6.16; O 0.00 1.98 6.16; Ba 0.00 0.00 8.12; O 1.98 1.98 8.23; Ti 1.98 1.98 10.08; O 1.98 0.00 10.21; O 0.00 1.98 10.21; Ba 0.00 0.00 12.17; O 1.98 1.98 12.28; Ti 1.98 1.98 14.13; O 1.98 0.00 14.26; O 0.00 1.98 14.26; Ba 0.00 0.00 16.22; O 1.98 1.98 16.33; Ti 1.98 1.98 18.18; O 1.98 0.00 18.31; O 0.00 1.98 18.31; Ba 0.00 0.00 20.27; O 1.98 1.98 20.38; Ti 1.98 1.98 22.23; O 1.98 0.00 22.36; O 0.00 1.98 22.36; Ba 0.00 0.00 24.31; O 1.98 1.98 24.43; Ti 1.98 1.98 26.28; O 1.98 0.00 26.41; O 0.00 1.98 26.41; Ba 0.00 0.00 28.34; O 1.98 1.98 28.46; Ti 1.98 1.98 30.35; O 1.98 0.00 30.49; O 0.00 1.98 30.49; O 1.98 1.98 32.29; La 0.00 0.00 32.38; O 0.00 1.98 34.08; O 1.98 0.00 34.08; Ru 1.98 1.98 34.29; O 1.98 1.98 36.24; Sr 0.00 0.00 36.34; O 0.00 1.98 38.14; O 1.98 0.00 38.14; Ru 1.98 1.98 38.16"}}, "notes_on_the_results": {"doubts": ["With the film polarised upwards, it didn't keep its starting state throughout. Its polarisation reversed.", "With the film polarised upwards, spin moves r²SCAN+rVV10's barriers by up to 0.226 eV (10.2% of its gap), and the voltage across the film from 0.235 to 0.053 V (by 77%).", "With the film polarised upwards, in r²SCAN+rVV10 a band edge at a face is within 0.3 eV of the Fermi level or past it, so carriers may spill into the film and screen it more than they would with the true gap.", "With the film polarised downwards, spin moves r²SCAN+rVV10's barriers by up to 0.223 eV (10.0% of its gap), and the voltage across the film from 0.226 to 0.034 V (by 85%).", "With the film polarised downwards, in r²SCAN+rVV10 a band edge at a face is within 0.3 eV of the Fermi level or past it, so carriers may spill into the film and screen it more than they would with the true gap.", "In the capacitor that it's compared with, in PBEsol, LDA and RPBE a band edge at a face is within 0.3 eV of the Fermi level or past it, which may pin those methods there."]}, "run_times": ["r²SCAN+rVV10 relaxation of the film's bulk crystal in VASP (5 atoms): 494 s on 32 vCPUs (AMD EPYC).", "r²SCAN+rVV10, PBEsol, LDA, RPBE, TASK band edges of the film's bulk crystal in VASP (5 atoms): 51 s on 32 vCPUs (AMD EPYC).", "HSE06 band edges of the film's bulk crystal in VASP (5 atoms): 881 s on 32 vCPUs (AMD EPYC).", "r²SCAN+rVV10 Berry phases and PBEsol optical permittivity of the film's bulk crystal in VASP (5 atoms): 1,003 s on 32 vCPUs (AMD EPYC).", "r²SCAN+rVV10 relaxation of an electrode's bulk crystal in VASP (5 atoms): 482 s on 16 vCPUs (AMD EPYC).", "search for an interface's structure with the learned potential PET-MAD, 4 runs (35 atoms): 36 to 38 s each on 8 vCPUs (AMD EPYC).", "first relaxation of a capacitor with the learned potential PET-MAD, 3 runs (60 atoms): 15 to 17 s each on 8 vCPUs (AMD EPYC, Intel Xeon).", "r²SCAN+rVV10 relaxation of a capacitor in VASP, with steps from PET-MAD, 3 runs (60 atoms): 1,137 to 2,366 s each on 32 vCPUs (AMD EPYC, Intel Xeon).", "r²SCAN+rVV10 single point of a capacitor in VASP, with Bader charges by critic2, 3 runs (60 atoms): 253 to 422 s each on 32 vCPUs (AMD EPYC).", "PBEsol, LDA, RPBE single points of a capacitor in VASP, 3 runs (60 atoms): 259 to 391 s each on 32 vCPUs (AMD EPYC).", "PBEsol single point of a capacitor in VASP, 3 runs (60 atoms): 188 to 389 s each on 32 vCPUs (AMD EPYC).", "r²SCAN+rVV10 single point of a capacitor with spin in VASP, 3 runs (60 atoms): 906 to 1,274 s each on 32 vCPUs (Intel Xeon).", "TASK single point of a capacitor in VASP, 3 runs (60 atoms): 438 to 474 s each on 32 vCPUs (AMD EPYC).", "r²SCAN+rVV10 band edges and Berry phase of a crystal that repeats the film's middle in VASP, 3 runs (5 atoms): 76 to 135 s each on 32 vCPUs (AMD EPYC, Intel Xeon)."]}